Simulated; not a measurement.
{"material": "amorphous Si₁O₁.₇₁N₀.₁₉ on Si", "family": "amorphous insulators on silicon, germanium and other cubic channels", "design": {"channel": "Si", "host": "Si", "guest": null, "share": 0.4, "nitrogen": 0.1}, "what": "one periodic stack of amorphous Si₁O₁.₇₁N₀.₁₉ and Si(001), with two interfaces", "formula": "N10O91Si133", "method": "A stack is periodic, with two abrupt interfaces on Si(001), and has no native oxide, interlayer, hydrogen or fixed charge. The insulator has just enough extra anions to take the electrons of the faces' cut bonds. The insulator was melted and quenched between the faces by the learned potential PET-MAD, with every mass set to 25 u, under restraints that keep the channel whole, its back bonds free of anions, the anions apart and the film unpolarised. Then r²SCAN relaxed it for up to about eight steps at one k-point, with the channel's inner planes held, and lined up the two sides by the potentials at their atoms. The insulator's edges are medians over 6 cells of the glass alone, which PET-MAD quenched and r²SCAN relaxed. They are from PBE0 with 1/ε∞ of exact exchange, in one snapshot of PET-MAD's zero-point and 300 K vibrations. The channel's edges are HSE06's at r²SCAN's lattice, with the valence edge raised as spin–orbit coupling raises r²SCAN's. The code is our DFT code, but for the channel's lattice and spin–orbit shift and the glass's ε∞, which are VASP's.", "check_against_measurements": {"summary": "This method failed its check, against internal photoemission from one group on 12 channels and photoemission from seven groups on silicon. Between channels, a change in the insulator's conduction edge over the channel's valence edge was 0.68 eV off (root mean square), where 0.5 was allowed and predicting no change gives 0.70. A change of insulator was 0.69 eV off for electrons, against 0.64, and 0.87 for holes, against 0.92. Without silica, both were about twice as far off as predicting no change. Against internal photoemission, the conduction edges of insulators other than silica lay 0.5 eV too low on silicon, on average, and 0.5 eV too high on germanium. Barriers for holes were 0.7 eV too high on average, and Al₂O₃'s and HfO₂'s on silicon 0.9 to 2.3 eV too high. Nine of the alloy channels weren't compared, SiGe among them. The channel's gap, which the barrier for electrons subtracts, is unchecked, as are the density, the permittivity and the bonds.", "properties": {}}, "caveats": ["The potential feels no long-range field, and it sets where the ions near the interface end up, and so the interface's dipole. Melting eight pairs again in r²SCAN moved their mean barriers by up to 0.7 eV, and the standard errors leave that out.", "A stack has a gap if r²SCAN gives it over 0.3 eV at its one k-point. The others are averaged in, and the mean is unsound if they are the majority.", "By our own rule, a cell is partly crystallised if its cations' strongest Bragg peak is over half a perfect crystal's. Glassy ones have 0.15 to 0.4 of it, and some lie between.", "The hybrid's gaps of these glasses can miss those of real films by about 2 eV either way. Silica's is 9.9 eV against a measured 8.9 (Afanas'ev and Stesmans, 2000)."], "against_photoemission": "This very pair wasn't compared. In the check's SiO₂ on Si, the insulator's conduction edge over the channel's valence edge is 0.11 eV below the median of 3 series of measurements (whose values span 0.2 eV), and the barrier for holes is 1.13 eV above the median of 5 series of measurements (whose values span 0.5 eV). Nitrogen moves the valence edge, and this design may miss by another amount.", "this_stack": {"electron_barrier_ev": 2.218, "hole_barrier_ev": 5.211, "r2scan_gap_at_one_k_point_ev": 0.98}, "mean_of_all_stacks": {"electron_barrier_ev": 2.568, "hole_barrier_ev": 4.861, "percent_with_a_gap": 100.0}, "partly_crystallised": false, "strongest_bragg_peak_of_the_cations": 0.196, "mean_atom_of_the_channel_faces": {"bonds_to_insulator_anions": 2.062, "bonds_to_insulator_cations": 0.0, "bonds_along_the_face": 0.0, "share_with_under_four_bonds": 0.062}, "largest_force_left_ev_angstrom": 0.122, "quench_ps": 13.8, "structure_from_learned_potential": {"lattice_angstrom": [[10.88, 0.0, 0.0], [0.0, 10.88, 0.0], [0.0, 0.0, 31.469]], "sites_fractional": [["Si", 0.9377, 0.9841, 0.4532], ["Si", 0.2495, 0.2741, 0.4371], ["Si", 0.0141, 0.512, 0.4422], ["Si", 0.213, 0.7271, 0.4317], ["Si", 0.5345, 0.0208, 0.4274], ["Si", 0.72, 0.2333, 0.4161], ["Si", 0.47, 0.4614, 0.4289], ["Si", 0.7778, 0.7642, 0.4314], ["Si", 0.1191, 0.3818, 0.3916], ["Si", 0.3624, 0.1196, 0.3947], ["Si", 0.1202, 0.8527, 0.3817], ["Si", 0.3687, 0.6233, 0.3927], ["Si", 0.6012, 0.3676, 0.3793], ["Si", 0.8815, 0.1127, 0.3916], ["Si", 0.6337, 0.8709, 0.3878], ["Si", 0.8711, 0.6078, 0.3934], ["Si", 0.0004, 0.2483, 0.3483], ["Si", 0.2455, 0.9952, 0.3474], ["Si", 0.9863, 0.7352, 0.3445], ["Si", 0.2478, 0.5008, 0.3467], ["Si", 0.4794, 0.2343, 0.343], ["Si", 0.7547, 0.9976, 0.3451], ["Si", 0.4974, 0.747, 0.3479], ["Si", 0.7451, 0.495, 0.3459], ["Si", 0.125, 0.125, 0.3025], ["Si", 0.375, 0.375, 0.3025], ["Si", 0.125, 0.625, 0.3025], ["Si", 0.375, 0.875, 0.3025], ["Si", 0.625, 0.125, 0.3025], ["Si", 0.875, 0.375, 0.3025], ["Si", 0.625, 0.625, 0.3025], ["Si", 0.875, 0.875, 0.3025], ["Si", 0.0, 0.0, 0.2593], ["Si", 0.25, 0.25, 0.2593], ["Si", 0.0, 0.5, 0.2593], ["Si", 0.25, 0.75, 0.2593], ["Si", 0.5, 0.0, 0.2593], ["Si", 0.75, 0.25, 0.2593], ["Si", 0.5, 0.5, 0.2593], ["Si", 0.75, 0.75, 0.2593], ["Si", 0.125, 0.375, 0.2161], ["Si", 0.375, 0.125, 0.2161], ["Si", 0.125, 0.875, 0.2161], ["Si", 0.375, 0.625, 0.2161], ["Si", 0.625, 0.375, 0.2161], ["Si", 0.875, 0.125, 0.2161], ["Si", 0.625, 0.875, 0.2161], ["Si", 0.875, 0.625, 0.2161], ["Si", 0.0, 0.25, 0.1729], ["Si", 0.25, 0.0, 0.1729], ["Si", 0.0, 0.75, 0.1729], ["Si", 0.25, 0.5, 0.1729], ["Si", 0.5, 0.25, 0.1729], ["Si", 0.75, 0.0, 0.1729], ["Si", 0.5, 0.75, 0.1729], ["Si", 0.75, 0.5, 0.1729], ["Si", 0.125, 0.125, 0.1296], ["Si", 0.375, 0.375, 0.1296], ["Si", 0.125, 0.625, 0.1296], ["Si", 0.375, 0.875, 0.1296], ["Si", 0.625, 0.125, 0.1296], ["Si", 0.875, 0.375, 0.1296], ["Si", 0.625, 0.625, 0.1296], ["Si", 0.875, 0.875, 0.1296], ["Si", 0.0072, 0.9916, 0.0859], ["Si", 0.2464, 0.2591, 0.0864], ["Si", 0.0029, 0.4993, 0.0844], ["Si", 0.2503, 0.7489, 0.0862], ["Si", 0.5029, 0.0018, 0.0866], ["Si", 0.7499, 0.2505, 0.0841], ["Si", 0.5058, 0.4923, 0.0856], ["Si", 0.7527, 0.751, 0.0888], ["Si", 0.1375, 0.3924, 0.0374], ["Si", 0.3807, 0.1365, 0.0467], ["Si", 0.1282, 0.8614, 0.0384], ["Si", 0.383, 0.6276, 0.0463], ["Si", 0.6287, 0.373, 0.0367], ["Si", 0.8846, 0.1235, 0.0454], ["Si", 0.6411, 0.8832, 0.0458], ["Si", 0.8734, 0.6297, 0.0447], ["Si", 0.0356, 0.2241, 0.0059], ["Si", 0.2465, 0.0178, 0.0058], ["Si", 0.973, 0.7573, 0.9952], ["Si", 0.2897, 0.5194, 0.9898], ["Si", 0.4661, 0.2798, 0.9965], ["Si", 0.7841, 0.9838, 0.0005], ["Si", 0.5313, 0.7358, 0.0098], ["Si", 0.7329, 0.5338, 0.9987], ["O", 0.1486, 0.3389, 0.771], ["Si", 0.0771, 0.7941, 0.7503], ["Si", 0.4719, 0.4891, 0.7389], ["O", 0.314, 0.0065, 0.9537], ["Si", 0.7167, 0.6991, 0.529], ["Si", 0.9328, 0.5387, 0.9276], ["Si", 0.2638, 0.3185, 0.637], ["N", 0.8132, 0.7309, 0.5722], ["N", 0.5137, 0.5974, 0.7778], ["O", 0.1671, 0.263, 0.4827], ["N", 0.0083, 0.671, 0.9504], ["O", 0.3578, 0.1049, 0.8821], ["Si", 0.6312, 0.1952, 0.5493], ["O", 0.7112, 0.9402, 0.7009], ["O", 0.863, 0.9837, 0.4992], ["O", 0.7826, 0.3424, 0.4458], ["Si", 0.4389, 0.9972, 0.513], ["O", 0.4875, 0.8899, 0.6652], ["Si", 0.7815, 0.5771, 0.8529], ["O", 0.3255, 0.5092, 0.7309], ["O", 0.8103, 0.5336, 0.8024], ["Si", 0.5127, 0.981, 0.7796], ["Si", 0.0662, 0.6712, 0.6692], ["Si", 0.5847, 0.4548, 0.5183], ["O", 0.3989, 0.2714, 0.65], ["O", 0.0197, 0.4254, 0.9115], ["Si", 0.8268, 0.3371, 0.494], ["Si", 0.2498, 0.0125, 0.732], ["Si", 0.5464, 0.3231, 0.8026], ["O", 0.8791, 0.8748, 0.9837], ["O", 0.0465, 0.3056, 0.5613], ["N", 0.1245, 0.6225, 0.4635], ["O", 0.4955, 0.3525, 0.7554], ["O", 0.0092, 0.2384, 0.7147], ["O", 0.0156, 0.7666, 0.7044], ["O", 0.6819, 0.5556, 0.5344], ["Si", 0.9018, 0.2267, 0.6794], ["O", 0.4523, 0.4531, 0.5448], ["O", 0.8983, 0.2107, 0.5051], ["O", 0.0069, 0.8802, 0.895], ["O", 0.5625, 0.2381, 0.5924], ["O", 0.7799, 0.4265, 0.8669], ["Si", 0.5132, 0.578, 0.8332], ["Si", 0.8013, 0.3883, 0.8172], ["O", 0.9881, 0.027, 0.8302], ["O", 0.2964, 0.8309, 0.6138], ["O", 0.2364, 0.1602, 0.7287], ["O", 0.7745, 0.573, 0.6721], ["O", 0.2786, 0.4362, 0.6043], ["Si", 0.9829, 0.9608, 0.785], ["O", 0.7198, 0.0538, 0.96], ["O", 0.3807, 0.9935, 0.7562], ["O", 0.587, 0.1057, 0.6596], ["Si", 0.4856, 0.1677, 0.629], ["Si", 0.0699, 0.3151, 0.8127], ["Si", 0.5277, 0.7281, 0.7481], ["O", 0.6064, 0.7769, 0.5518], ["O", 0.5186, 0.4298, 0.8369], ["O", 0.3406, 0.8091, 0.9055], ["O", 0.6872, 0.9084, 0.6198], ["O", 0.2633, 0.828, 0.4665], ["O", 0.6256, 0.6373, 0.9859], ["O", 0.2622, 0.9613, 0.6832], ["Si", 0.2944, 0.6683, 0.8973], ["Si", 0.6354, 0.6166, 0.6754], ["Si", 0.6777, 0.7756, 0.5978], ["N", 0.8978, 0.6353, 0.8828], ["Si", 0.0587, 0.2712, 0.9139], ["O", 0.7907, 0.1612, 0.7036], ["O", 0.0005, 0.0764, 0.5643], ["O", 0.9845, 0.2658, 0.9608], ["O", 0.7521, 0.112, 0.5603], ["Si", 0.7457, 0.0493, 0.7337], ["O", 0.5501, 0.4983, 0.4708], ["O", 0.6329, 0.7171, 0.7124], ["N", 0.6796, 0.3254, 0.5219], ["O", 0.9026, 0.8494, 0.4355], ["O", 0.1929, 0.4627, 0.5265], ["O", 0.9723, 0.809, 0.7873], ["O", 0.153, 0.6848, 0.8799], ["Si", 0.9431, 0.0102, 0.8796], ["O", 0.2035, 0.2385, 0.9288], ["O", 0.9901, 0.1381, 0.8991], ["O", 0.1945, 0.3545, 0.6811], ["O", 0.3951, 0.7399, 0.7236], ["O", 0.0241, 0.6414, 0.5426], ["O", 0.7949, 0.9872, 0.8859], ["O", 0.3003, 0.0463, 0.5003], ["Si", 0.2789, 0.6479, 0.7221], ["O", 0.2132, 0.6577, 0.6761], ["Si", 0.6711, 0.0291, 0.9121], ["O", 0.3911, 0.6187, 0.8607], ["O", 0.694, 0.3036, 0.7983], ["O", 0.1869, 0.2066, 0.6141], ["Si", 0.0856, 0.3494, 0.5139], ["O", 0.8143, 0.4991, 0.9562], ["O", 0.3851, 0.4063, 0.9902], ["O", 0.5253, 0.1086, 0.5285], ["N", 0.2796, 0.6528, 0.5487], ["O", 0.6416, 0.634, 0.854], ["O", 0.9593, 0.1726, 0.6355], ["O", 0.0079, 0.5357, 0.6776], ["Si", 0.0492, 0.1889, 0.5947], ["O", 0.12, 0.2931, 0.8577], ["Si", 0.8783, 0.089, 0.5346], ["O", 0.2908, 0.585, 0.9415], ["O", 0.6202, 0.0729, 0.7612], ["Si", 0.4855, 0.1108, 0.8563], ["O", 0.4684, 0.2092, 0.8187], ["O", 0.4421, 0.8177, 0.9788], ["O", 0.927, 0.3154, 0.8045], ["O", 0.5647, 0.8435, 0.7754], ["Si", 0.8838, 0.4925, 0.6536], ["N", 0.9651, 0.4292, 0.4897], ["O", 0.1325, 0.1104, 0.9969], ["O", 0.498, 0.9844, 0.8304], ["Si", 0.2934, 0.8077, 0.5631], ["O", 0.5406, 0.5112, 0.6928], ["O", 0.5033, 0.9444, 0.4708], ["O", 0.081, 0.9927, 0.4691], ["O", 0.1724, 0.87, 0.5395], ["O", 0.8472, 0.355, 0.6638], ["O", 0.8625, 0.0153, 0.7623], ["O", 0.3936, 0.0545, 0.6159], ["Si", 0.3574, 0.9338, 0.6448], ["Si", 0.3181, 0.5006, 0.5599], ["Si", 0.9421, 0.6539, 0.5853], ["Si", 0.3314, 0.1623, 0.9288], ["O", 0.6307, 0.133, 0.4411], ["O", 0.3651, 0.3667, 0.4482], ["O", 0.7423, 0.7292, 0.4804], ["Si", 0.1984, 0.9381, 0.4937], ["O", 0.6078, 0.6772, 0.629], ["O", 0.5502, 0.9366, 0.9177], ["N", 0.4589, 0.2064, 0.951], ["O", 0.0262, 0.7176, 0.6222], ["N", 0.1206, 0.9487, 0.7551], ["O", 0.1814, 0.691, 0.7585], ["O", 0.906, 0.5168, 0.6032], ["Si", 0.0192, 0.7321, 0.8987], ["Si", 0.4181, 0.8952, 0.9366], ["Si", 0.6189, 0.9596, 0.6619], ["O", 0.6112, 0.1369, 0.8828], ["Si", 0.1498, 0.2768, 0.7223], ["Si", 0.1495, 0.6154, 0.5177], ["O", 0.4092, 0.885, 0.545]]}, "structure_after_r2scan": {"lattice_angstrom": [[10.88, 0.0, 0.0], [0.0, 10.88, 0.0], [0.0, 0.0, 31.469]], "sites_fractional": [["Si", 0.9524, 0.9811, 0.4467], ["Si", 0.2494, 0.2799, 0.4358], ["Si", 0.0128, 0.5214, 0.4403], ["Si", 0.2082, 0.7404, 0.4295], ["Si", 0.5321, 0.0266, 0.4272], ["Si", 0.7158, 0.2381, 0.4154], ["Si", 0.4682, 0.4673, 0.4284], ["Si", 0.7719, 0.7674, 0.4313], ["Si", 0.1176, 0.3861, 0.3908], ["Si", 0.358, 0.1204, 0.3944], ["Si", 0.0989, 0.8787, 0.3868], ["Si", 0.3665, 0.6301, 0.3931], ["Si", 0.598, 0.3731, 0.3784], ["Si", 0.8769, 0.1175, 0.392], ["Si", 0.6314, 0.8766, 0.3875], ["Si", 0.8672, 0.6135, 0.3923], ["Si", 0.9995, 0.2484, 0.3481], ["Si", 0.2431, 0.9921, 0.3471], ["Si", 0.9911, 0.7408, 0.3452], ["Si", 0.2497, 0.5028, 0.3464], ["Si", 0.4785, 0.2344, 0.3431], ["Si", 0.7555, 0.0001, 0.3448], ["Si", 0.4982, 0.7483, 0.3474], ["Si", 0.7455, 0.4962, 0.345], ["Si", 0.125, 0.125, 0.3025], ["Si", 0.375, 0.375, 0.3025], ["Si", 0.125, 0.625, 0.3025], ["Si", 0.375, 0.875, 0.3025], ["Si", 0.625, 0.125, 0.3025], ["Si", 0.875, 0.375, 0.3025], ["Si", 0.625, 0.625, 0.3025], ["Si", 0.875, 0.875, 0.3025], ["Si", 0.0, 0.0, 0.2593], ["Si", 0.25, 0.25, 0.2593], ["Si", 0.0, 0.5, 0.2593], ["Si", 0.25, 0.75, 0.2593], ["Si", 0.5, 0.0, 0.2593], ["Si", 0.75, 0.25, 0.2593], ["Si", 0.5, 0.5, 0.2593], ["Si", 0.75, 0.75, 0.2593], ["Si", 0.125, 0.375, 0.2161], ["Si", 0.375, 0.125, 0.2161], ["Si", 0.125, 0.875, 0.2161], ["Si", 0.375, 0.625, 0.2161], ["Si", 0.625, 0.375, 0.2161], ["Si", 0.875, 0.125, 0.2161], ["Si", 0.625, 0.875, 0.2161], ["Si", 0.875, 0.625, 0.2161], ["Si", 0.0, 0.25, 0.1729], ["Si", 0.25, 0.0, 0.1729], ["Si", 0.0, 0.75, 0.1729], ["Si", 0.25, 0.5, 0.1729], ["Si", 0.5, 0.25, 0.1729], ["Si", 0.75, 0.0, 0.1729], ["Si", 0.5, 0.75, 0.1729], ["Si", 0.75, 0.5, 0.1729], ["Si", 0.125, 0.125, 0.1296], ["Si", 0.375, 0.375, 0.1296], ["Si", 0.125, 0.625, 0.1296], ["Si", 0.375, 0.875, 0.1296], ["Si", 0.625, 0.125, 0.1296], ["Si", 0.875, 0.375, 0.1296], ["Si", 0.625, 0.625, 0.1296], ["Si", 0.875, 0.875, 0.1296], ["Si", 0.0067, 0.9929, 0.0859], ["Si", 0.2464, 0.2593, 0.0864], ["Si", 0.0032, 0.4994, 0.0845], ["Si", 0.2498, 0.7501, 0.0864], ["Si", 0.5015, 0.0032, 0.0868], ["Si", 0.7493, 0.2515, 0.0845], ["Si", 0.5053, 0.4926, 0.0855], ["Si", 0.7521, 0.7517, 0.0891], ["Si", 0.1379, 0.3939, 0.037], ["Si", 0.3819, 0.1395, 0.0463], ["Si", 0.1286, 0.8638, 0.0385], ["Si", 0.3834, 0.6301, 0.0467], ["Si", 0.6297, 0.3748, 0.0363], ["Si", 0.8845, 0.1262, 0.0455], ["Si", 0.6408, 0.8856, 0.0465], ["Si", 0.8738, 0.6306, 0.0453], ["Si", 0.0344, 0.2274, 0.0058], ["Si", 0.2439, 0.0233, 0.0068], ["Si", 0.9724, 0.7609, 0.9969], ["Si", 0.2912, 0.5211, 0.9909], ["Si", 0.4667, 0.2832, 0.9965], ["Si", 0.7844, 0.9848, 0.0018], ["Si", 0.5322, 0.7385, 0.0105], ["Si", 0.7326, 0.538, 0.9993], ["O", 0.1477, 0.3516, 0.7694], ["Si", 0.074, 0.8064, 0.7462], ["Si", 0.4751, 0.5016, 0.7397], ["O", 0.3126, 0.011, 0.9544], ["Si", 0.7104, 0.705, 0.5286], ["Si", 0.932, 0.5443, 0.9284], ["Si", 0.2608, 0.3278, 0.6358], ["N", 0.8124, 0.7416, 0.5703], ["N", 0.5136, 0.6107, 0.7788], ["O", 0.1663, 0.2705, 0.4815], ["N", 0.0072, 0.6753, 0.9515], ["O", 0.3566, 0.1105, 0.8823], ["Si", 0.6341, 0.1998, 0.5482], ["O", 0.7118, 0.9535, 0.7007], ["O", 0.8675, 0.9983, 0.4931], ["O", 0.7785, 0.3465, 0.4454], ["Si", 0.4406, 0.0033, 0.5128], ["O", 0.487, 0.8973, 0.6646], ["Si", 0.7811, 0.5885, 0.8537], ["O", 0.33, 0.5228, 0.7294], ["O", 0.8078, 0.5481, 0.8027], ["Si", 0.5123, 0.9966, 0.7799], ["Si", 0.0746, 0.6872, 0.6651], ["Si", 0.5833, 0.4602, 0.5181], ["O", 0.3972, 0.2812, 0.6478], ["O", 0.0177, 0.4305, 0.9115], ["Si", 0.8263, 0.3465, 0.4931], ["Si", 0.2494, 0.0239, 0.7319], ["Si", 0.5475, 0.3353, 0.8038], ["O", 0.8777, 0.8761, 0.9838], ["O", 0.0493, 0.3185, 0.5607], ["N", 0.124, 0.631, 0.4615], ["O", 0.4931, 0.3651, 0.7571], ["O", 0.0082, 0.2493, 0.7129], ["O", 0.0238, 0.7892, 0.6981], ["O", 0.6785, 0.5613, 0.5355], ["Si", 0.8978, 0.2446, 0.6785], ["O", 0.45, 0.4597, 0.5446], ["O", 0.9044, 0.2254, 0.5058], ["O", 0.0074, 0.887, 0.8972], ["O", 0.5673, 0.2418, 0.5921], ["O", 0.7789, 0.4373, 0.8666], ["Si", 0.5136, 0.5906, 0.8344], ["Si", 0.8013, 0.4021, 0.8167], ["O", 0.9821, 0.0214, 0.8303], ["O", 0.2956, 0.8392, 0.6135], ["O", 0.2335, 0.1706, 0.7269], ["O", 0.7841, 0.5992, 0.6758], ["O", 0.2743, 0.4444, 0.6029], ["Si", 0.9797, 0.9692, 0.7834], ["O", 0.7193, 0.0558, 0.9614], ["O", 0.3796, 0.0103, 0.7569], ["O", 0.5826, 0.1136, 0.6599], ["Si", 0.4846, 0.176, 0.628], ["Si", 0.0709, 0.3288, 0.8118], ["Si", 0.5245, 0.7425, 0.7494], ["O", 0.6022, 0.7812, 0.5532], ["O", 0.5227, 0.4428, 0.8377], ["O", 0.34, 0.8153, 0.9065], ["O", 0.6874, 0.916, 0.6201], ["O", 0.2621, 0.835, 0.4666], ["O", 0.6253, 0.6405, 0.9858], ["O", 0.2637, 0.9681, 0.6837], ["Si", 0.2936, 0.6748, 0.8989], ["Si", 0.6409, 0.6305, 0.6772], ["Si", 0.6791, 0.7833, 0.5978], ["N", 0.8987, 0.6428, 0.8834], ["Si", 0.0571, 0.2767, 0.9141], ["O", 0.7869, 0.1769, 0.7022], ["O", 0.999, 0.0867, 0.5636], ["O", 0.9817, 0.2678, 0.9604], ["O", 0.7542, 0.1142, 0.5565], ["Si", 0.745, 0.0649, 0.7327], ["O", 0.5495, 0.5029, 0.4706], ["O", 0.6271, 0.7335, 0.7128], ["N", 0.6802, 0.3321, 0.5218], ["O", 0.8995, 0.8412, 0.4401], ["O", 0.1924, 0.4706, 0.5243], ["O", 0.9623, 0.8182, 0.7805], ["O", 0.1529, 0.6921, 0.881], ["Si", 0.9416, 0.0143, 0.8803], ["O", 0.202, 0.2438, 0.9281], ["O", 0.9899, 0.145, 0.8969], ["O", 0.1953, 0.3668, 0.6804], ["O", 0.3901, 0.7554, 0.7264], ["O", 0.0216, 0.645, 0.5404], ["O", 0.7936, 0.9918, 0.8869], ["O", 0.3039, 0.0537, 0.5], ["Si", 0.2784, 0.6594, 0.721], ["O", 0.2207, 0.6705, 0.6736], ["Si", 0.6704, 0.0344, 0.9135], ["O", 0.3904, 0.6271, 0.8617], ["O", 0.6949, 0.3163, 0.7977], ["O", 0.1807, 0.2151, 0.6149], ["Si", 0.0813, 0.3558, 0.5118], ["O", 0.812, 0.5045, 0.9558], ["O", 0.3908, 0.4122, 0.9881], ["O", 0.5242, 0.1161, 0.5286], ["N", 0.2763, 0.6609, 0.5478], ["O", 0.6417, 0.6473, 0.8552], ["O", 0.9488, 0.1958, 0.633], ["O", 0.015, 0.5538, 0.6762], ["Si", 0.0443, 0.2014, 0.5933], ["O", 0.1199, 0.3024, 0.8565], ["Si", 0.882, 0.0951, 0.5305], ["O", 0.29, 0.5903, 0.9425], ["O", 0.6196, 0.087, 0.7604], ["Si", 0.4866, 0.1214, 0.8583], ["O", 0.4718, 0.222, 0.8211], ["O", 0.4439, 0.8211, 0.9792], ["O", 0.9282, 0.3336, 0.8034], ["O", 0.5633, 0.8589, 0.7756], ["Si", 0.8861, 0.5127, 0.655], ["N", 0.9635, 0.4385, 0.4878], ["O", 0.131, 0.1143, 0.9952], ["O", 0.5007, 0.9982, 0.8306], ["Si", 0.2926, 0.8157, 0.5626], ["O", 0.5507, 0.5215, 0.6949], ["O", 0.506, 0.9493, 0.4711], ["O", 0.0835, 0.009, 0.4722], ["O", 0.173, 0.88, 0.5396], ["O", 0.8456, 0.3779, 0.6676], ["O", 0.8641, 0.0345, 0.7609], ["O", 0.3912, 0.0631, 0.6157], ["Si", 0.3567, 0.9418, 0.6444], ["Si", 0.3146, 0.5079, 0.5583], ["Si", 0.9419, 0.6641, 0.5829], ["Si", 0.3295, 0.1669, 0.9293], ["O", 0.6244, 0.1413, 0.4411], ["O", 0.3658, 0.3704, 0.4482], ["O", 0.7234, 0.7314, 0.4793], ["Si", 0.2002, 0.9472, 0.4936], ["O", 0.6136, 0.6838, 0.6298], ["O", 0.5485, 0.9431, 0.9176], ["N", 0.4575, 0.2113, 0.9506], ["O", 0.0332, 0.728, 0.618], ["N", 0.1204, 0.9584, 0.7548], ["O", 0.1718, 0.6971, 0.755], ["O", 0.9012, 0.532, 0.6041], ["Si", 0.0192, 0.7384, 0.9004], ["Si", 0.4178, 0.9007, 0.9378], ["Si", 0.6179, 0.9685, 0.6618], ["O", 0.6131, 0.1447, 0.8846], ["Si", 0.1484, 0.2883, 0.721], ["Si", 0.1482, 0.6233, 0.5152], ["O", 0.4097, 0.8927, 0.5454]]}, "definitions": "The barrier for holes is the channel's valence edge less the insulator's, and that for electrons is the insulator's conduction edge less the channel's. By our own rule, the glass's valence edge passes over one filled level for every 20 anions, which in oxides usually puts it 0.2 to 0.7 eV under the highest, and with nitrogen can put it further. Its conduction edge passes over up to as many empty levels that are spread over fewer than ten atoms.", "run_times": ["r²SCAN and HSE06 on the channel's crystal in our DFT code (8 atoms): 26 s on 16 vCPUs (Intel Xeon).", "melt, quench and vibrations of the glass with PET-MAD, 6 runs (119 atoms): 1,652 to 2,579 s each on 4 vCPUs (AMD EPYC).", "r²SCAN relaxation of the glass in our DFT code, 6 runs (119 atoms): 101 to 241 s each on 16 vCPUs (AMD EPYC, Intel Xeon).", "levels of the glass in our DFT code, once with HSE06 and twice with dielectric-dependent PBE0, 6 runs (119 atoms): 208 to 285 s each on 16 vCPUs (AMD EPYC).", "melt and quench of the insulator on the channel with PET-MAD, 10 runs (234 atoms): 752 to 1,175 s each on 16 vCPUs (AMD EPYC, Intel Xeon).", "r²SCAN relaxation of the stack in our DFT code, 10 runs (234 atoms): 81 to 253 s each on 16 vCPUs (AMD EPYC, Intel Xeon)."]}